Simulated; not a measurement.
{"formula": "BaIn2Ge", "space_group": "Cmcm", "property": "band gap", "method": {"name": "HSE06, without phonons or spin–orbit coupling", "program": "dft", "known_error": "In our tests HSE06 closed several narrow gaps, of up to 0.3 eV, and an optical one of 0.75 eV. A zero can also be false where the real crystal has a lower symmetry."}, "values": {"band_gap_eV": 0.0, "band_gap_with_spin_orbit_eV": null}, "structure": {"cell": {"a": 5.22, "b": 18.982, "c": 4.873}, "sites": [["Ba", "4c", 0, 0.1079, 0.25], ["In", "4c", 0, 0.4649, 0.25], ["In", "4c", 0, 0.7541, 0.25], ["Ge", "4c", 0, 0.3228, 0.25]], "relaxed_in": "r²SCAN", "starting_structure": "a calculated one from the Alexandria database"}, "ground_state": {"method": "r²SCAN", "program": "dft", "energy_above_hull_meV_per_atom": 92, "band_gap_eV": 0.0, "magnetic_order": "none"}, "notes_on_the_results": {"notes": ["HSE06 with spin–orbit coupling wasn't run, since so plain a metal would have no gap with it either."]}, "run_times": {"this_property": ["HSE06 single point with band energies (8 atoms, 90 k-points, bands at 8 k-points): 25 s on 16 vCPUs (AMD EPYC)."]}}